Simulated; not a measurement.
{"formula": "Cs4PbCl6", "space_group": "R-3c", "property": "orbital make-up of the electronic states", "method": {"name": "r²SCAN+rVV10, with Löwdin's projections of the states", "program": "our DFT code", "known_error": "In our tests on 61 crystals, our DFT code and VASP agreed within 0.05 eV on a centre and 1 point on a share nine times in ten, but another choice of orbitals often changes a share by 10 to 60% of itself, and typically moves a centre by 0.1 eV, or by 0.3 for an early metal's d and 0.7 for a metal's p."}, "notes": ["Our DFT code projects the states on free atoms' orbitals, made orthogonal by Löwdin's method, and our own script averages over energy, so counts and shares are approximate.", "A shell's centre is the mean energy of the middle 80% of its filled states, over all its element's atoms, and its marks are the means around their 10% and 90% points. Its count includes its share of the bonds, so a formally empty shell has one too.", "Energies are from the valence-band top, and states are counted down to −17 eV. A shell may have gaps between its marks, so its centre is a mean and needn't be a level. Weight in a distant band can pull a mark far out, and the centre too.", "The shares of the highest filled and the lowest empty state are means over any states that are degenerate with them. Those within 0.3 eV can differ, since a flatter band nearby can outweigh that state.", "The rest of the states lies in shells that aren't named, such as most elements' outer s, or in no orbital, as between the atoms. Most metals' empty p shells aren't projected on, so their neighbours' counts and shares take in part of that weight.", "The empty d shell of Cs isn't projected on, so the other atoms' shares take in part of that weight.", "These states are calculated without spin–orbit coupling, which would split Cs 5p and Pb 6p.", "The remaining notes are on the crystal's structure and ground state.", "Without spin–orbit coupling, the gap in r²SCAN+rVV10 of a halide of Tl or Pb is typically about 10% too narrow.", "With spin–orbit coupling a gap in r²SCAN+rVV10 is usually too narrow, so it needn't be nearer the real one than the gap without."], "values": {"filled_shells": {"Cs 5p": {"electrons_per_atom": 6.0, "centre_eV": -6.67, "lower_mark_eV": -6.9, "upper_mark_eV": -6.4}, "Pb 6s": {"electrons_per_atom": 1.9, "centre_eV": -5.77, "lower_mark_eV": -7.5, "upper_mark_eV": -0.1}, "Pb 6p": {"electrons_per_atom": 1.3, "centre_eV": null, "lower_mark_eV": null, "upper_mark_eV": -2.2}, "Cl 3p": {"electrons_per_atom": 5.7, "centre_eV": -1.42, "lower_mark_eV": -2.4, "upper_mark_eV": -0.9}}, "shares_within_0.3_eV_of_the_valence_band_top_percent": {"Cl 3p": 78, "Pb 6s": 19, "the rest": 3}, "shares_within_0.3_eV_of_the_conduction_band_bottom_percent": {"Pb 6p": 59, "Cl 3p": 12, "the rest": 28}, "shares_of_the_highest_filled_state_percent": {"Cl 3p": 78, "Pb 6s": 20, "the rest": 2}, "shares_of_the_lowest_empty_state_percent": {"Pb 6p": 59, "Cl 3p": 10, "the rest": 31}}, "structure": {"cell": {"a": 13.037, "c": 16.576}, "sites": [["Cs", "6a", 0, 0, 0.25], ["Cs", "18e", 0.3738, 0, 0.25], ["Pb", "6b", 0, 0, 0], ["Cl", "36f", 0.0278, 0.1928, 0.3986]], "relaxed_in": "r²SCAN+rVV10", "starting_structure": "a calculated one from the Materials Project"}, "ground_state": {"method": "r²SCAN+rVV10", "program": "our DFT code", "energy_above_hull_meV_per_atom": 0, "magnetic_order": "none"}, "notes_on_the_results": {"notes": ["Part of Pb 6p lies far down, among the s bands, which pull its lower mark down to −13.7 eV, and can pull its centre too, which comes out at −4.07 eV, so neither is given as a value.", "The highest energy at which Cs 5p holds most of the states is −6.30 eV, and the next band begins 3.75 eV above that."]}, "run_times": {"this_property": ["Our DFT code, r²SCAN+rVV10 single point with density of states (22 atoms, 3×3×3 k-mesh, 6×6×6 k-mesh for the density of states): 40 s on 16 vCPUs (AMD EPYC)."]}}